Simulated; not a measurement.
{"formula": "BaIrZnGa2", "space_group": "P4/mmm", "property": "electron–phonon coupling and superconductivity", "method": {"name": "An attempt at harmonic phonons and their coupling to the electrons by linear response in PBEsol, with spin–orbit coupling", "program": "dft", "known_error": "In our tests on 11 heavy superconductors it gave 0.4 to 3.4 times the measured transition temperatures, and typically 0.8 times."}, "notes": ["The second relaxation has no spin–orbit coupling.", "It's in PBEsol since we don't run r²SCAN's linear response with spin–orbit coupling."], "structure": {"cell": {"a": 4.811, "c": 4.924}, "sites": [["Ba", "1a", 0, 0, 0], ["Ir", "1d", 0.5, 0.5, 0.5], ["Zn", "1c", 0.5, 0.5, 0], ["Ga", "2e", 0, 0.5, 0.5]], "relaxed_in": "r²SCAN", "starting_structure": "a calculated one from the Open Quantum Materials Database"}, "values": {"electron_phonon_coupling_lambda": null, "superconducting_temperature_K": null}, "ground_state": {"method": "r²SCAN", "program": "dft", "energy_above_hull_meV_per_atom": 0, "magnetic_order": "none"}, "notes_on_the_results": {"notes": ["No value is given. In PBEsol it has an imaginary harmonic phonon, of 3.3i meV at q = (0.5, 0.5, 0.5) in the reciprocal axes of the cell that is given. The crystal may distort, or be held by its atoms' own motion, or the functional may be wrong. A mode this small can also come from too few k-points. In that phonon, Ga has 66% of the atoms' mean square displacement and Ba 34%. That displacement is 66% in the plane of a and b and 34% along c. Of the mean square motion between Ga and its nearest neighbours (Ir), nearly all is across the bonds. There were 2 runs, in which the phonons' mesh, the k-points and the Fermi surface's mesh stood for supercells of the following widths. At 14, 29 and 86 Å, some phonons came out imaginary between the calculated wavevectors. At 17, 33 and 100 Å, a calculated phonon was imaginary, at 3.3i meV. For the linear response, the crystal was first relaxed again in PBEsol, where its volume is 1.8% smaller."]}, "run_times": {"this_property": ["PBEsol single point, 2 runs (5 atoms): 4 s (5×5×5 k-mesh) and 7 s (768 k-points) on 4 vCPUs (Intel Xeon).", "PBEsol relaxation (5 atoms, 320 k-points, 5 steps): 9 s on 4 vCPUs (Intel Xeon).", "PBEsol+SOC DFPT electron–phonon coupling with its ground state, Boltzmann resistivity and Eliashberg equations, completed despite an imaginary phonon (5 atoms, 6×6×6 k-mesh, 3×3×3 q-mesh, 18×18×18 fine k- and q-mesh): 12 min on 60 vCPUs (Intel Xeon).", "PBEsol+SOC DFPT electron–phonon coupling with its ground state, Boltzmann resistivity and Eliashberg equations, stopped early after an imaginary phonon (5 atoms, 256 k-points, 32-point q-mesh): 3.2 min on 60 vCPUs (Intel Xeon).", "Together these used 15 vCPU-hours."]}}